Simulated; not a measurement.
{"formula": "Rb2CrSnF6", "space_group": "C2/m", "property": "refractive index and optical absorption", "method": {"name": "r²SCAN+U by independent particles, moved to HSE06's gap, without excitons, local fields, phonons or spin–orbit coupling", "program": "dft", "known_error": "We have no test on magnets, and in our tests on 54 other crystals with direct gaps over 1.2 eV, it missed the refractive index measured below the gap by 3% on average."}, "notes": ["In a magnet one shift for all transitions is crude, and those within an ion's own shell, which colour many such crystals, are missing.", "The onsets share the error of HSE06's gap. In our tests on 44 magnetic insulators of 3d metals, HSE06 missed the measured gap, mostly an edge of absorption, by 0.7 eV on average, and was usually too wide.", "The remaining notes are on the crystal's structure and ground state.", "In our tests on five chlorides and bromides, the gap in r²SCAN with a U was up to 1.5 eV too narrow. We have tested no fluoride, whose gap may be several eV too narrow.", "r²SCAN+U can choose the wrong magnetic order, or give one to a crystal that really has none."], "values": {"refractive_index_at_long_wavelengths": 1.63, "electronic_permittivity": 2.67, "refractive_index_at_589_nm": 1.67, "refractive_index_at_589_nm_by_polarisation": {"at 27° from c": 1.65, "at 27° from b": 1.65, "perpendicular to the bc plane": 1.71}, "birefringence_at_long_wavelengths": 0.046, "birefringence_at_589_nm": 0.06, "abbe_number": 24, "onset_of_direct_absorption_at_1_per_μm_eV": 3.44, "onset_above_band_gap_eV": 0.18, "onset_of_direct_absorption_at_10_per_μm_eV": 4.34, "direct_absorption_at_589_nm_per_μm": 0, "efficiency_of_an_ideal_solar_cell_0.5_μm_thick_by_direct_absorption_percent": 0.8}, "structure": {"cell": {"a": 11.065, "b": 6.097, "c": 6.206, "beta": 122.59}, "sites": [["Rb", "4i", 0.2538, 0, 0.7614], ["Cr", "2a", 0, 0, 0], ["Sn", "2d", 0, 0.5, 0.5], ["F", "4i", 0.2522, 0, 0.2957], ["F", "8j", 0.0262, 0.2313, 0.8006]], "relaxed_in": "r²SCAN+U (U = 1 eV on Cr)", "starting_structure": "a calculated one from the Alexandria database"}, "ground_state": {"method": "r²SCAN+U", "program": "dft", "energy_above_hull_meV_per_atom": 160, "magnetic_order": "antiferromagnetic"}, "notes_on_the_results": {"notes": ["Every transition is moved up by 1.47 eV, which makes the least direct gap 3.38 eV, as in HSE06. The band gap in HSE06 is 3.26 eV, and without phonons nothing is absorbed between the two.", "The transition across r²SCAN+U's least direct gap is forbidden or nearly so: its Kane energy 2|p|²/m is under 0.01 eV. The first transition at that point whose mean Kane energy is 1 eV or more lies 2.20 eV higher.", "Some polarisation reaches 1 per μm at 3.42 eV, and each has done so by 4.00 eV. But they don't all reach it at once until 4.22 eV.", "Up to 10 eV, the mean ε₂, smoothed by 0.1 eV, has peaks of 1.2 at 4.9 eV, 2.5 at 5.8 eV, 2.0 at 6.4 eV and 2.4 at 7.1 eV."]}, "run_times": {"this_property": ["HSE06 single point with band energies (20 atoms, 24 k-points, bands at 5 k-points, spin-polarised): 50 s on 16 vCPUs (Intel Xeon).", "r²SCAN+U single point with independent-particle optics (20 atoms, 108 k-points, 169 bands, k·p interpolation between the k-points, spin-polarised): 2.2 min on 16 vCPUs (Intel Xeon).", "r²SCAN+U single point with independent-particle optics (20 atoms, 108 k-points, 1 k-point for the optics, 41 empty bands, spin-polarised): 40 s on 16 vCPUs (Intel Xeon).", "Together these used 60 vCPU-minutes."]}}